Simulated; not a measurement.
{"formula": "Cs2YbBrCl3", "space_group": "I4mm", "property": "orbital make-up of the electronic states", "method": {"name": "r²SCAN+rVV10, with Löwdin's projections of the states", "program": "our DFT code", "known_error": "In our tests on 61 crystals, our DFT code and VASP agreed within 0.05 eV on a centre and 1 point on a share nine times in ten, but another choice of orbitals often changes a share by 10 to 60% of itself, and typically moves a centre by 0.1 eV, or by 0.3 for an early metal's d and 0.7 for a metal's p."}, "notes": ["Our DFT code projects the states on free atoms' orbitals, made orthogonal by Löwdin's method, and our own script averages over energy, so counts and shares are approximate.", "A shell's centre is the mean energy of the middle 80% of its filled states, over all its element's atoms, and its marks are the means around their 10% and 90% points. Its count includes its share of the bonds, so a formally empty shell has one too.", "Energies are from the valence-band top, and states are counted down to −12 eV, or −17 for Cs 5p, Yb 5d, Br 4p and Cl 3p. A shell may have gaps between its marks, so its centre is a mean and needn't be a level. Weight in a distant band can pull a mark far out, and the centre too.", "The shares of the highest filled and the lowest empty state are means over any states that are degenerate with them. Those within 0.3 eV can differ, since a flatter band nearby can outweigh that state.", "The empty d shell of Cs isn't projected on, so the other atoms' shares take in part of that weight.", "The d shell of Yb is wide enough to take in part of the neighbours' states, so its weight in the filled states can be too high.", "These states are calculated without spin–orbit coupling, which would split Br 4p, Cs 5p and Yb 4f, and could mix or swap the make-up of the band edges.", "The remaining notes are on the crystal's structure and ground state.", "r²SCAN binds trivalent Yb too weakly, by about 0.6 eV for each Yb atom beyond its usual error, and divalent YbCl₂ by 0.4, in our tests against measurement.", "r²SCAN puts ytterbium's filled 4f states too high, so the real gap may be much wider than r²SCAN's.", "With spin–orbit coupling a gap in r²SCAN+rVV10 is usually too narrow, so it needn't be nearer the real one than the gap without."], "caution": "Some of these results are doubtful; see the notes after them.", "structure": {"cell": {"a": 5.339, "c": 17.509}, "sites": [["Cs", "2a", 0, 0, 0], ["Cs", "2a", 0, 0, 0.2816], ["Yb", "2a", 0, 0, 0.6343], ["Br", "2a", 0, 0, 0.7998], ["Cl", "2a", 0, 0, 0.4804], ["Cl", "4b", 0, 0.5, 0.1381]], "relaxed_in": "r²SCAN+rVV10", "starting_structure": "a calculated one from the Open Quantum Materials Database"}, "values": {"filled_shells": {"Cs 5p": {"electrons_per_atom": 6.0, "centre_eV": -10.76, "lower_mark_eV": -10.9, "upper_mark_eV": -10.7}, "Yb 5d": {"electrons_per_atom": 1.0, "centre_eV": -6.23, "lower_mark_eV": null, "upper_mark_eV": -5.2}, "Yb 4f": {"electrons_per_atom": 13.9, "centre_eV": -0.07, "lower_mark_eV": -0.1, "upper_mark_eV": 0.0}, "Br 4p": {"electrons_per_atom": 5.6, "centre_eV": -4.93, "lower_mark_eV": -5.7, "upper_mark_eV": -4.7}, "Cl 3p": {"electrons_per_atom": 5.6, "centre_eV": -5.92, "lower_mark_eV": -6.9, "upper_mark_eV": -5.1}}, "shares_within_0.3_eV_of_the_valence_band_top_percent": {"Yb 4f": 99}, "shares_within_0.3_eV_of_the_conduction_band_bottom_percent": {"Yb 5d": 2, "Cl 3p": 1, "Br 4p": 1, "the rest": 97}, "shares_of_the_highest_filled_state_percent": {"Yb 4f": 98, "Cl 3p": 1}, "shares_of_the_lowest_empty_state_percent": {"Yb 5d": 1, "the rest": 99}}, "ground_state": {"method": "r²SCAN+rVV10", "program": "our DFT code", "energy_above_hull_meV_per_atom": 10, "magnetic_order": "none"}, "notes_on_the_results": {"notes": ["Part of Yb 5d lies far down, among the s bands, which pull its lower mark down to −8.5 eV, so that isn't given as a value.", "The highest energy at which Cs 5p holds most of the states is −10.63 eV, and the next band begins 2.80 eV above that.", "The rest of the states lies in shells that aren't named, such as most elements' outer s, or in no orbital, as between the atoms. At the conduction-band bottom it is so large that the named shells are a poor description. Most metals' empty p shells aren't projected on, so their neighbours' counts and shares take in part of that weight."]}, "run_times": {"this_property": ["Our DFT code, r²SCAN+rVV10 single point with density of states (7 atoms, 6×6×6 k-mesh, 11×11×11 k-mesh for the density of states): 15 s on 16 vCPUs (AMD EPYC)."]}}